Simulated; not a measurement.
{"formula": "YNi", "space_group": "Pnma", "property": "relaxed structure and ground state", "method": {"name": "optB86b-vdW", "program": "VASP 6.6.1", "in_general": "The crystal is relaxed with density functional theory in VASP, a plane-wave PAW code, using optB86b-vdW, a nonlocal van der Waals functional, with spin. DFT starts from a learned potential's guess (PET-MAD or PET-OMat) where that lies near the starting structure, and from the starting structure too where the guess goes far. A few collinear magnetic orders are tried wherever a moment survives, and the relaxation keeps the starting symmetry unless such an order lowers it. All this is at 0 K, for perfectly ordered crystals, without zero-point energy, spin–orbit coupling or a Hubbard U. VASP gives the energies, forces and stresses, and our own optimiser moves the atoms and the cell, with the stress corrected for the finite cutoff."}, "structure": {"cell": {"a": 7.021, "b": 4.154, "c": 5.402}, "sites": [["Y", "4c", 0.1796, 0.25, 0.1343], ["Ni", "4c", 0.0371, 0.25, 0.6265]], "relaxed_in": "optB86b-vdW", "starting_structure": "a measured one from the Crystallography Open Database", "before_relaxation": {"space_group": "Pnma", "cell": {"a": 7.156, "b": 4.124, "c": 5.515}, "sites": [["Y", "4c", 0.1798, 0.25, 0.1325], ["Ni", "4c", 0.0357, 0.25, 0.6233]]}}, "values": {"volume_Å3_per_atom": 19.7, "density_g_per_cm3": 6.22, "formation_energy_eV_per_atom": -0.471, "band_gap_eV": 0.0, "magnetic_order": "none"}, "measured": ["Measured at an unlisted temperature: a = 7.156 Å, b = 4.124 Å and c = 5.515 Å (Klepp and Parthé, Acta Crystallographica B 36, 3093, 1980; COD 2106095). The relaxed volume is 3.2% smaller. In the measured cell, the relaxed fractional coordinates put every atom within 0.02 Å of its measured place."], "notes_on_the_results": {"notes": ["Relaxed YNi: space group Pnma, 8 atoms in the primitive cell, 19.70 Å³ per atom, 6.22 g/cm³", "Neighbours: Y has 7 Ni (1 at 2.84, 5 at 2.88 and 1 at 2.92 Å) and 6 Y (4 at 3.55 and 2 at 3.58 Å). Ni has 2 Ni at 2.54 Å (110° apart) and 7 Y (1 at 2.84, 5 at 2.88 and 1 at 2.92 Å).", "Formation energy: −0.471 eV per atom, from hcp Y (space group P6_3/mmc) and ferromagnetic fcc Ni (space group Fm-3m).", "Magnetism: no moments. No lower state came from starting with parallel or opposed spins.", "Band gap (optB86b-vdW): none, so it is a metal. The density of states at the Fermi level, averaged over about 0.1 eV, is 0.80 per eV per atom."]}, "run_times": {"this_calculation": ["VASP, optB86b-vdW single point, 10 runs (8 atoms): from 80 s (36 k-points, spin-polarised, light settings) to 4.3 min (160 k-points, spin-polarised, light settings) on 16 vCPUs, summing to 31 min.", "The learned potential PET-OMat, finite-difference Hessian to precondition DFT's relaxation, 2 runs (8 atoms): 12 s each on 4 vCPUs (AMD EPYC).", "VASP, optB86b-vdW relaxation, 2 runs (8 atoms): 29 min (280 k-points, 16 steps) and 31 min (120 k-points, 20 steps) on 16 vCPUs (AMD EPYC).", "VASP, optB86b-vdW single point with band energies (8 atoms, 280 k-points, bands at 150 k-points): 5.8 min on 16 vCPUs (Intel Xeon).", "Together these used 26 vCPU-hours."]}}